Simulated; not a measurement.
{"material": "amorphous Hf₅₇Nb₃₁Al₁₂ oxide", "family": "amorphous high-κ oxides", "design": {"base": "Hf", "second": "Nb", "second_percent": 31, "third": "Al", "third_percent": 12, "fourth": null, "fourth_percent": 0, "nitrogen": 0}, "nominal_atomic_percent": {"Al": 3.88, "Hf": 18.42, "Nb": 10.02, "O": 67.69}, "method": "One cell of this glass, which learned potentials quenched from the melt and DFT then relaxed. One cell's values scatter about the glass's. Springs kept the hot anions from pairing. So fast a quench leaves more disorder than a real glass has, and the composition may really crystallise or unmix. VASP then calculated the cells in r²SCAN+rVV10 at one k-point, without spin. A cell counts as relaxed if no force is over 0.15 eV/Å. A learned potential proposes how the ions follow a strain or a field, and directions in which it slides are pinned. That can leave one cell's modulus a fifth too high. The moduli are Voigt's averages, an upper bound. Neighbours are counted within 1.32 times the cation's usual distance to its three nearest anions, and their means are over the cations. The mean bond length averages each kind of bond's median. The formation energy is from the elements' crystals and molecules, whose runs had their own cutoff and k-meshes, with no correction. The electrons' responses are plain r²SCAN's. The spectrum is of independent electrons on a finer mesh, with the empty bands raised by HSE06's shift. Tauc's line is fitted where α is 30,000 to 200,000 per cm, and no gap is given where it ends well below the cells' lowest transitions. The index is at 633 nm, from ε∞ in a finite field, with that spectrum's dispersion.", "check_against_measurements": {"summary": "Against measurements on dense films and bulk glasses of oxides and oxynitrides, this method's mean error, and its root-mean-square error in a change, were: density 1% low and 5% (45 cases); Young's modulus 18% low and 21% (29 cases); index 1% high and 3% (34 cases); dielectric constant κ 3% low and 37% (76 cases); Tauc gap 13% low and 23% (31 cases, and 1 with no value). Over amorphous materials of all sorts, they were 1% high and 2% for 50 bond lengths, and 1% high and 13% for 53 coordination numbers. No formation energy or thermal conductivity was compared.", "properties": {"density": {"bar": "met", "least_change_taken_as_resolved": "12%"}, "Young's modulus": {"bar": "missed, with an error in a change of 21% (23% among films), against a bar of 11% and 64% for predicting no change", "least_change_taken_as_resolved": "26%"}, "refractive index": {"bar": "missed, with an error in a change of 4.1% among films, against a bar of 3.5% and 19% for predicting no change", "least_change_taken_as_resolved": "7%"}, "dielectric constant κ": {"bar": "missed, with an error in a change of 37% (45% among films), against a bar of 15% and 90% for predicting no change", "least_change_taken_as_resolved": "57%"}, "Tauc gap": {"bar": "missed, with an error in a change of 23%, against a bar of 9% and 39% for predicting no change", "least_change_taken_as_resolved": "26%"}, "mean bond length": {"bar": "missed, with an error in a change of 2.7% among films, against a bar of 2% and 22% for predicting no change", "least_change_taken_as_resolved": "4%"}, "mean coordination number": {"bar": "missed, with an error in a change of 13% (15% among films), against a bar of 10% and 69% for predicting no change", "least_change_taken_as_resolved": "17%"}}}, "atoms_in_the_cell": {"Al": 4, "Hf": 19, "Nb": 10, "O": 69}, "density_g_per_cm3": 7.018, "youngs_modulus_gpa": 106.973, "mean_coordination": 6.0, "mean_bond_length_angstrom": 2.038, "formation_energy_ev_per_atom": -3.36, "bulk_modulus_gpa": 90.165, "shear_modulus_gpa": 41.072, "failures": [], "structure_from_the_learned_potential": {"cubic_cell_side_angstrom": 10.99, "positions_angstrom": {"Al": [[0.672, 5.122, 2.98], [9.117, 7.098, 0.065], [8.149, 9.182, 4.636], [2.719, 1.425, 10.939]], "Hf": [[5.97, 7.021, 10.768], [0.189, 3.117, 0.635], [2.102, 3.371, 8.506], [5.521, 9.265, 6.147], [8.067, 0.493, 2.38], [10.437, 0.504, 4.693], [8.557, 1.184, 10.166], [5.716, 2.543, 7.973], [2.431, 8.311, 9.953], [3.068, 4.896, 0.248], [2.354, 2.921, 5.233], [5.624, 9.279, 2.362], [4.454, 6.116, 7.993], [2.129, 8.228, 2.211], [5.162, 10.28, 9.814], [5.29, 2.776, 4.036], [0.165, 10.258, 0.315], [10.333, 4.28, 6.14], [3.061, 0.334, 7.526]], "Nb": [[10.537, 10.49, 8.036], [5.667, 1.969, 0.542], [4.079, 6.03, 4.875], [9.963, 8.289, 2.719], [7.673, 1.393, 5.968], [7.442, 6.251, 3.13], [8.911, 3.369, 3.444], [7.864, 8.6, 8.294], [10.921, 7.147, 8.311], [7.701, 5.278, 8.612]], "O": [[3.755, 9.172, 2.751], [9.293, 0.101, 0.735], [8.57, 7.441, 4.136], [5.953, 4.63, 7.871], [5.932, 5.879, 4.298], [0.51, 9.551, 2.435], [8.942, 6.693, 1.798], [10.139, 8.494, 0.741], [8.266, 0.05, 4.531], [8.554, 10.276, 8.837], [7.349, 2.159, 3.802], [0.896, 4.328, 4.548], [6.388, 7.281, 1.946], [3.818, 1.685, 4.476], [3.298, 5.281, 6.46], [7.569, 4.46, 2.576], [3.801, 10.152, 6.177], [1.143, 10.753, 7.166], [5.323, 2.919, 2.079], [5.335, 8.901, 0.317], [1.128, 1.292, 0.745], [10.388, 6.486, 9.955], [10.98, 5.994, 6.875], [9.113, 4.874, 4.56], [0.484, 9.148, 9.515], [1.167, 1.399, 4.832], [9.606, 0.435, 6.623], [6.347, 0.195, 6.122], [10.02, 8.684, 7.517], [4.845, 0.833, 8.438], [1.205, 4.042, 10.186], [4.206, 7.359, 9.572], [2.385, 6.987, 0.609], [6.371, 6.846, 8.632], [4.909, 5.533, 0.47], [2.095, 9.561, 0.536], [7.853, 8.115, 10.278], [9.439, 2.498, 5.273], [2.248, 1.529, 9.221], [3.454, 4.729, 9.113], [10.578, 0.56, 9.588], [1.809, 7.109, 8.438], [6.034, 9.316, 8.224], [6.268, 2.802, 5.95], [9.618, 2.848, 10.536], [7.794, 5.606, 10.451], [0.908, 3.255, 6.935], [4.746, 7.331, 6.293], [6.667, 0.409, 10.419], [8.243, 9.427, 2.579], [3.418, 2.468, 7.047], [8.937, 4.235, 7.657], [7.601, 1.79, 7.939], [4.224, 0.554, 0.21], [6.018, 2.951, 9.958], [7.663, 8.831, 6.372], [0.425, 6.917, 2.916], [6.07, 0.209, 2.179], [3.272, 9.901, 9.016], [1.719, 4.467, 1.732], [9.824, 1.55, 2.979], [3.551, 2.941, 0.234], [6.27, 9.016, 4.285], [3.851, 4.195, 4.243], [7.608, 2.009, 1.004], [8.699, 6.78, 8.008], [10.295, 4.095, 2.245], [2.967, 6.873, 3.728], [10.066, 9.419, 4.447]]}}, "structure_relaxed_by_dft": {"cubic_cell_side_angstrom": 10.939, "positions_angstrom": {"Al": [[0.661, 5.118, 2.941], [9.072, 7.036, 0.08], [8.111, 9.146, 4.64], [2.696, 1.404, 10.909]], "Hf": [[5.941, 6.949, 10.761], [0.161, 3.099, 0.639], [2.093, 3.317, 8.462], [5.479, 9.228, 6.143], [8.031, 0.491, 2.324], [10.467, 0.528, 4.643], [8.471, 1.23, 10.054], [5.701, 2.492, 7.918], [2.419, 8.236, 9.918], [3.048, 4.87, 0.241], [2.414, 2.985, 5.193], [5.588, 9.244, 2.359], [4.446, 6.057, 7.951], [2.094, 8.256, 2.214], [5.131, 10.218, 9.792], [5.41, 3.191, 4.033], [0.128, 10.227, 0.287], [10.29, 4.265, 6.084], [3.039, 0.31, 7.497]], "Nb": [[10.476, 10.431, 7.977], [5.621, 1.949, 0.563], [3.999, 6.016, 4.824], [9.897, 8.27, 2.733], [7.67, 1.378, 5.909], [7.423, 6.187, 3.156], [8.879, 3.338, 3.39], [7.815, 8.527, 8.275], [10.87, 7.114, 8.279], [7.669, 5.191, 8.62]], "O": [[3.717, 9.21, 2.737], [9.221, 0.091, 0.685], [8.519, 7.395, 4.172], [5.919, 4.583, 7.856], [5.854, 5.516, 4.302], [0.464, 9.587, 2.434], [8.853, 6.653, 1.823], [10.109, 8.429, 0.752], [8.248, 0.063, 4.463], [8.516, 10.211, 8.794], [7.32, 2.168, 3.786], [0.828, 4.342, 4.513], [6.291, 7.206, 2.045], [4.049, 1.965, 4.571], [3.295, 5.151, 6.387], [7.502, 4.42, 2.527], [3.758, 10.101, 6.107], [1.113, 10.731, 7.065], [5.306, 2.881, 2.102], [5.307, 8.826, 0.339], [1.1, 1.279, 0.743], [10.373, 6.44, 9.938], [10.915, 5.969, 6.836], [8.972, 4.843, 4.54], [0.47, 9.097, 9.44], [1.252, 1.443, 4.725], [9.555, 0.43, 6.552], [6.32, 0.209, 6.117], [9.961, 8.62, 7.454], [4.838, 0.781, 8.399], [1.209, 3.987, 10.146], [4.196, 7.268, 9.556], [2.398, 6.951, 0.649], [6.357, 6.77, 8.619], [4.899, 5.453, 0.518], [2.061, 9.52, 0.519], [7.808, 8.085, 10.272], [9.466, 2.464, 5.203], [2.233, 1.474, 9.193], [3.429, 4.694, 9.069], [10.513, 0.584, 9.505], [1.819, 7.052, 8.378], [5.978, 9.215, 8.207], [6.366, 2.862, 5.95], [9.554, 2.873, 10.45], [7.782, 5.589, 10.46], [0.913, 3.249, 6.885], [4.732, 7.268, 6.259], [6.637, 0.385, 10.395], [8.189, 9.36, 2.559], [3.42, 2.43, 7.057], [8.883, 4.194, 7.61], [7.599, 1.744, 7.933], [4.184, 0.516, 0.226], [6.061, 2.905, 9.89], [7.626, 8.786, 6.36], [0.412, 6.901, 2.89], [6.052, 0.208, 2.099], [3.254, 9.805, 8.958], [1.692, 4.419, 1.71], [9.811, 1.557, 2.912], [3.577, 2.905, 0.223], [6.242, 8.972, 4.286], [3.602, 4.32, 4.003], [7.591, 2.03, 0.995], [8.664, 6.717, 8.026], [10.211, 4.144, 2.198], [2.898, 6.987, 3.773], [10.02, 9.365, 4.451]]}}, "run_times": ["melt and quench on the learned potential PET-MAD-S 1.6 (with VASP's single points, to correct its pressure), 6 runs (99 to 102 atoms): 3,178 to 6,765 s each on 4 vCPUs (AMD EPYC, Intel Xeon).", "r²SCAN+rVV10 relaxation in VASP, 6 runs (99 to 102 atoms): 360 to 1,223 s each on 16 vCPUs (AMD EPYC, Intel Xeon).", "r²SCAN response to a field in VASP, 4 runs (99 to 102 atoms): 1,282 to 2,231 s each on 16 vCPUs (Intel Xeon).", "r²SCAN+rVV10 force constants in VASP, 4 runs (99 to 102 atoms): 625 to 1,077 s each on 16 vCPUs (AMD EPYC, Intel Xeon).", "r²SCAN+rVV10 elastic constants in VASP, 6 runs (99 to 102 atoms): 663 to 1,645 s each on 16 vCPUs (AMD EPYC, Intel Xeon).", "HSE06 levels in VASP, 4 runs (99 to 102 atoms): 174 to 267 s each on 16 vCPUs (AMD EPYC, Intel Xeon).", "r²SCAN optical spectrum in VASP, 4 runs (99 to 102 atoms): 527 to 851 s each on 16 vCPUs (Intel Xeon)."]}